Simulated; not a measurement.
{"formula": "Mg2TaWO6", "space_group": "R3", "property": "band gap", "method": {"name": "HSE06, without phonons or spin–orbit coupling", "program": "dft", "known_error": "In our one test on a magnet of a 4d or 5d metal HSE06's gap was about 2 eV wider than the measured one, and in 44 magnetic insulators of 3d metals it missed by 0.7 eV on average."}, "notes": ["Whether the gap is direct is judged in the zone of the magnetic cell, which is twice as large as the crystal's primitive cell and folds its bands.", "Spin–orbit coupling, which is left out, may change this gap.", "An atomic sphere holds only a third to three quarters of a 4d or 5d ion's spin.", "The remaining notes are on the crystal's structure and ground state.", "The gap in r²SCAN+U may be too narrow, but a U on Mo or W can also open a gap in a crystal that is really a metal.", "The magnetic orders were compared without spin–orbit coupling, which is strong on W, and can change which is lowest.", "r²SCAN+U can choose the wrong magnetic order, or give one to a crystal that really has none."], "caution": "Some of these results are doubtful; see the notes after them.", "structure": {"cell": {"a": 5.23, "c": 14.097}, "sites": [["Mg", "3a", 0, 0, 0], ["Mg", "3a", 0, 0, 0.4964], ["Ta", "3a", 0, 0, 0.2049], ["W", "3a", 0, 0, 0.7041], ["O", "9b", 0.0282, 0.6885, 0.2732], ["O", "9b", 0.0404, 0.3709, 0.7778]], "relaxed_in": "r²SCAN+U (U = 3 eV on W)", "starting_structure": "a calculated one from the Alexandria database"}, "values": {"band_gap_eV": 2.38, "gap_type": "indirect, but nearly direct", "least_direct_gap_eV": 2.41, "band_gap_with_spin_orbit_eV": null, "sizes_of_the_largest_moments_within_atomic_spheres_μB": {"W": 1.43}}, "ground_state": {"method": "r²SCAN+U", "program": "dft", "energy_above_hull_meV_per_atom": 113, "band_gap_eV": 2.67, "band_gap_with_spin_orbit_eV": 2.44, "magnetic_order": "antiferromagnetic"}, "notes_on_the_results": {"notes": ["HSE06 can hold up moments and open a false gap in a compound of a 4d or 5d metal that is really a metal, as many ruthenates and molybdates are.", "HSE06 with spin–orbit coupling isn't set up here for magnets. The change that the coupling makes in r²SCAN+U would leave a gap of 2.15 eV, but what it does to this partly filled shell there needn't hold in HSE06.", "The remaining notes are on the crystal's structure and ground state.", "Learned potentials relaxed some other structures of this formula and put them higher, and DFT didn't calculate them, so one may still be lower.", "The lowest calculated mixture of competing phases rests on the fitted energy of W, with which that metal's compounds are usually off by 0.1 eV for each of its atoms, and seldom by over 0.3. Alloys and other metal-rich compounds of W are left out in r²SCAN+U, and one of them might lower the mixture."]}, "run_times": {"this_property": ["HSE06 single point with band energies (20 atoms, 32 k-points, bands at 4 k-points, spin-polarised): 55 s on 16 vCPUs (AMD EPYC).", "PBEsol+U single point (20 atoms, 16 k-points, spin-polarised): 6 s on 4 vCPUs (AMD EPYC).", "HSE06 single point (20 atoms, 32 k-points, spin-polarised): 27 s on 16 vCPUs (AMD EPYC).", "Together these used 22 vCPU-minutes."]}}